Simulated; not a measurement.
{"formula": "Cs3As", "space_group": "P6_3cm", "property": "refractive index and optical absorption", "method": {"name": "r²SCAN+rVV10 by independent particles, moved to HSE06's gap, without excitons, local fields, phonons or spin–orbit coupling", "program": "dft", "known_error": "In our tests on 54 crystals with direct gaps over 1.2 eV, it missed the refractive index measured below the gap by 3% on average, while Abbe numbers were about a quarter too high, and absorption near the edge was often only half the measured."}, "caution": "Some of these results are doubtful; see the notes after them.", "structure": {"cell": {"a": 10.652, "c": 11.097}, "sites": [["Cs", "2a", 0, 0, 0], ["Cs", "4b", "1/3", "2/3", 0.1554], ["Cs", "6c", 0.29, 0, 0.2556], ["Cs", "6c", 0.3705, 0, 0.926], ["As", "6c", 0.3271, 0, 0.5894]], "relaxed_in": "r²SCAN+rVV10", "starting_structure": "a measured one from the Crystallography Open Database"}, "values": {"refractive_index_at_long_wavelengths": 2.67, "electronic_permittivity": 7.12, "refractive_index_at_589_nm": 2.79, "refractive_index_at_589_nm_by_polarisation": {"across c": 2.6, "along c": 3.15}, "birefringence_at_long_wavelengths": 0.076, "birefringence_at_589_nm": 0.548, "abbe_number": null, "onset_of_direct_absorption_at_1_per_μm_eV": 1.24, "onset_above_band_gap_eV": 0.57, "onset_of_direct_absorption_at_10_per_μm_eV": 1.59, "direct_absorption_at_589_nm_per_μm": 19, "efficiency_of_an_ideal_solar_cell_0.5_μm_thick_by_direct_absorption_percent": 16.0}, "ground_state": {"method": "r²SCAN+rVV10", "program": "dft", "energy_above_hull_meV_per_atom": 0, "magnetic_order": "none"}, "notes_on_the_results": {"notes": ["Every transition is moved up by 0.30 eV, which makes the least direct gap 0.71 eV, as in HSE06. The band gap in HSE06 is 0.67 eV, and without phonons nothing is absorbed between the two.", "The transition across r²SCAN+rVV10's least direct gap, at Γ, is forbidden or nearly so: its Kane energy 2|p|²/m is under 0.01 eV. The first transition at that point whose mean Kane energy is 1 eV or more lies 0.58 eV higher.", "Direct absorption that is under 1 per μm, but can still matter in a thick piece, begins at the least direct gap of 0.71 eV.", "Some polarisation reaches 1 per μm at 0.88 eV, and at 1.26 eV all of them do, a spread of 0.39 eV. By axis, it is first reached at 1.26 eV across c and 0.88 eV along c.", "Up to 8 eV, the mean ε₂, smoothed, has a peak of 8.9 at 3.0 eV.", "Light of 589 nm lies above the direct gap, so the index there is the real part of a complex one, which we haven't tested and which can change fast with the wavelength. The mean index rises by 0.0871 from 656 to 486 nm, for an Abbe number of 20.5, which doesn't count, since the crystal absorbs at or near those wavelengths.", "Sunlight (AM1.5G) offers 61.1 mA/cm² above the band gap of 0.67 eV, of which a film 500 nm thick on a mirror, with no reflection at its front, absorbs 45.1. With only the radiative loss of a perfect absorber with that gap, a film's efficiency would be 16.0%.", "The onsets share the error of HSE06's gap. In our tests on 27 semiconductors to which it gave under 1 eV, HSE06 missed the measured gap by 0.2 eV on average.", "The remaining notes are on the crystal's structure and ground state.", "In r²SCAN+rVV10, a gap as narrow as this crystal's is often half the real one, or less."]}, "run_times": {"this_property": ["HSE06 single point with band energies (24 atoms, 2×2×2 k-mesh, bands at 4 k-points): 41 s on 32 vCPUs (AMD EPYC).", "r²SCAN+rVV10 single point with independent-particle optics, 2 runs (24 atoms, 4×4×4 k-mesh): 29 s (1 k-point for the optics, 35 empty bands) and 40 min (178 empty bands) on 16 vCPUs.", "Together these used 11 vCPU-hours."]}}